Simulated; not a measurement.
{"formula": "Ba6GaI5", "space_group": "C2/m", "property": "electric field gradients and quadrupole couplings", "method": {"name": "r²SCAN+rVV10", "program": "dft", "known_error": "In our tests on 74 crystals, 83 quadrupole couplings of various elements lay typically 10% from the measured ones, and within 25% four times in five, though small ones can be far off."}, "notes": ["The gradients are for atoms at rest. Vzz is the tensor's principal value of largest size. A coupling is the size of eQVzz/h, for the isotope's tabulated quadrupole moment Q (Stone, IAEA, INDC(NDS)-0833, 2021). A site's number counts its element's sites in the structure's order.", "Spin–orbit coupling is left out, which can move the gradients at and beside I. In our tests it moved some heavy elements' by next to nothing, and Bi's in Bi₂Se₃ by over half."], "caution": "Some of these results are doubtful; see the notes after them.", "structure": {"cell": {"a": 8.673, "b": 14.761, "c": 8.478, "beta": 109.1}, "sites": [["Ba", "4i", 0.2258, 0, 0.7567], ["Ba", "8j", 0.2311, 0.1554, 0.2316], ["Ga", "2a", 0, 0, 0], ["I", "2d", 0, 0.5, 0.5], ["I", "4g", 0, 0.3369, 0], ["I", "4h", 0, 0.1793, 0.5]], "relaxed_in": "r²SCAN+rVV10", "starting_structure": "a calculated one from the Alexandria database"}, "values": {"sites": {"Ba1": {"Vzz_1e21_V_per_m2": -7.45, "asymmetry": 0.03, "isotope": "137Ba", "quadrupole_coupling_size_MHz": 42.5, "highest_NQR_line_MHz": 21.2}, "Ba2": {"Vzz_1e21_V_per_m2": -7.94, "asymmetry": 0.12, "isotope": "137Ba", "quadrupole_coupling_size_MHz": 45.3, "highest_NQR_line_MHz": 22.7}, "Ga": {"Vzz_1e21_V_per_m2": null}, "I1": {"Vzz_1e21_V_per_m2": 4.1, "asymmetry": 0.55, "Vzz_axis": "towards a neighbouring Ba", "isotope": "127I", "quadrupole_coupling_size_MHz": 68.3, "highest_NQR_line_MHz": 19.4}, "I2": {"Vzz_1e21_V_per_m2": 1.8, "asymmetry": 0.16, "Vzz_axis": "at 77° to its shortest bond (to Ba)", "isotope": "127I", "quadrupole_coupling_size_MHz": 29.9, "highest_NQR_line_MHz": 8.93}, "I3": {"Vzz_1e21_V_per_m2": -2.67, "asymmetry": 0.26, "Vzz_axis": "at 22° to its shortest bond (to Ba)", "isotope": "127I", "quadrupole_coupling_size_MHz": 44.4, "highest_NQR_line_MHz": 13.1}}}, "ground_state": {"method": "r²SCAN+rVV10", "program": "dft", "energy_above_hull_meV_per_atom": 0, "magnetic_order": "none"}, "notes_on_the_results": {"notes": ["In 10²¹ V/m², Vzz comes out as −0.21 (asymmetry 0.35) at Ga. That isn't given as a value, since it changes much with the k-points.", "At I2, a coarser mesh of k-points changes the gradient by 8%.", "By Löwdin's projections, I1's p orbital along the axis of Vzz holds 1.75 electrons, and the two across it 1.75 each on average; I2's p orbital along the axis of Vzz holds 1.75 electrons, and the two across it 1.74 each on average; I3's p orbital along the axis of Vzz holds 1.75 electrons, and the two across it 1.75 each on average. These counts move charge from anions to cations, so they compare only between sites with like neighbours, and to about 0.03 electron. In our tests an imbalance of under 0.2 electron followed the gradient poorly.", "At Ba1 and Ba2, a coarser mesh of k-points may change the gradient by up to a quarter, or by 0.04 × 10²¹ V/m² where it is small."]}, "run_times": {"this_property": ["r²SCAN+rVV10 single point with electric field gradients, 2 runs (12 atoms): 38 s (192 k-points) and 69 s (448 k-points) on 16 vCPUs (Intel Xeon).", "r²SCAN+rVV10 single point (12 atoms, 192 k-points): 56 s on 16 vCPUs (Intel Xeon).", "Together these used 43 vCPU-minutes."]}}